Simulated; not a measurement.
{"formula": "NaPO3NH3", "space_group": "P6_3", "property": "point defect", "of": {"defect": "F on O's site"}, "method": {"name": "r²SCAN supercell at one k-point, searched from several starting structures in PBEsol, corrected for its size, and set against HSE06's band edges", "program": "VASP 6.6.1, with our DFT code for the band edges and the permittivity, and pydefect 0.10.1 for the correction"}, "notes": ["Charges from +1 to −1 were calculated, in a supercell of 108 atoms whose images lie 9.9 Å apart. There, at one mean-value k-point, away from Γ, VASP relaxed eleven defect structures with PBEsol, and then, with r²SCAN, the best at each charge that the defect held. A relaxation stops, often at its first step in the second functional, once it is predicted to gain under 4 meV more in the first or 8 meV in the second, and that gain is counted. One that runs out of steps may have up to 50 meV left. The size correction (after Kumagai and Oba) uses a static permittivity of 4.4 to 5.6 by axis.", "The remaining notes are on the crystal's structure and ground state.", "The gap in r²SCAN is typically 20 to 30% too narrow, by our tests."], "caution": "Some of these results are doubtful; see the notes after them.", "structure": {"cell": {"a": 5.743, "c": 5.995}, "sites": [["Na", "2a", 0, 0, 0], ["P", "2b", "1/3", "2/3", 0.1901], ["O", "6c", 0.1495, 0.3739, 0.2485], ["N", "2b", "1/3", "2/3", 0.8923], ["H", "6c", 0.1549, 0.6473, 0.8314]], "relaxed_in": "r²SCAN", "starting_structure": "a calculated one from the Materials Project"}, "values": {"host_band_gap_eV": 7.06, "stable_charges": [1, -1], "transition_levels": [{"charges": "+1/-1", "above_valence_band_eV": 4.63, "below_conduction_band_eV": 2.44}], "formation_energy_with_fermi_level_at_valence_band_top_eV": {"+1": -2.54, "0": 2.44, "-1": 6.71}, "formation_energy_with_fermi_level_in_mid_gap_eV": 0.99, "growth_for_these_energies": {"chemical_potentials_from_elements_at_0_K_eV": {"F": -3.67, "O": -3.27}, "in_equilibrium_with": ["N₂ gas at 1000 K and 1 bar", "solid NaPO₃ from the Materials Project", "solid NaF from the Materials Project", "solid P₁₅H (structure by analogy)", "solid (NH₄)₂PO₃F"]}, "capture_of_a_carrier": {"charge_before": -1, "captures": "hole", "zero_phonon_line_eV": 4.28, "relaxation_energy_eV": 1.87, "mean_phonon_energy_meV": 97, "huang_rhys_factor": 19.3, "classical_barrier_to_nonradiative_capture_eV": 0.78, "emission_peak_if_radiative_eV": 2.41, "emission_width_at_300_K_eV": 1.03}}, "ground_state": {"method": "r²SCAN", "program": "our DFT code", "energy_above_hull_meV_per_atom": 0, "magnetic_order": "none"}, "notes_on_the_results": {"notes": ["Aligned by the mean electrostatic potential, HSE06's valence-band top lies 0.81 eV below r²SCAN's, and its conduction-band bottom 0.35 eV above r²SCAN's, whose gap is 5.90 eV with the supercell's settings. Unless it is said below, a deep level stays put while those edges move, so its depth changes by that edge's shift.", "The level (+1/−1) takes more than one electron at once (negative U), and there the charge 0 lies 0.35 eV higher.", "At a charge of +1, it has 1 P at 1.60 Å, where O had 1 P at 1.51 Å and 1 H at 1.76 Å (of which 1 H is now 2.01 Å away). At a charge of −1, it has 1 H at 1.49 Å and 2 Na at 2.07 to 2.11 Å, where O had 1 P at 1.51 Å and 1 H at 1.76 Å (of which 1 P is now 2.55 Å away), and lies 0.8 Å off the site.", "By these energies the crystal can't form from H₂, N₂ and O₂ at 1000 K and 1 bar (−0.71 eV for H, −1.03 eV for N and −1.10 eV for O), so the growth that needs the least of those gases is taken, whether or not it is the best.", "At a charge of −1 the defect can capture a hole from the valence-band top, which frees 4.28 eV. The atoms then move, by 3.7 amu^½ Å in mass-weighted distance, and give 1.87 eV to phonons, so the emission peaks at 2.41 eV. Of that relaxation, 0.42 eV is the correction for the cell's size, mostly for the ions' polarisation beyond it. The motion and its forces are only those within the cell. By the forces that set off that motion, the phonons' mean energy is 97 meV, and so the Huang–Rhys factor is 19. That makes the band 1.00 eV wide at half its height in the cold, and 1.03 eV at 300 K. The two states' parabolas cross 0.78 eV up, which is the classical barrier to capture without light. Any error in HSE06's gap passes into these energies. This capture is at the level (0/−1), 4.28 eV above the valence-band top and 2.79 eV below the conduction-band bottom. That isn't among the levels above, since the state at a charge of 0 misses being stable by 0.35 eV where it comes nearest. In that state, with one unpaired electron and 78% of the atoms' spin on one P, one O and one F, it has 1 H at 1.72 Å, 2 Na at 2.16 to 2.20 Å and 1 P at 2.22 Å, where O had 1 P at 1.51 Å and 1 H at 1.76 Å, and lies 0.5 Å off the site. Stiff modes rule the phonons' mean energy, so the Huang–Rhys factor is a lower bound. The hole is taken from its band's edge, though by this method it first traps itself in this crystal, by 0.96 eV, which would lower the zero-phonon line by as much. In our tests in GaN, this method's emission peaks were 0.15 to 0.9 eV too low.", "With the Fermi level less than 2.54 eV above the valence-band top, or less than 0.35 eV below the conduction-band bottom, its energy is below zero, so it would form until it had pushed the Fermi level back.", "Only the nearest neighbours are listed, so longer bonds may be left out. HSE06 often makes so wide a gap too narrow, by a few tenths of an eV or, in the widest, by over 2 eV, so levels may lie further from one edge or both than is given, and one just inside the true gap may be missed. The edges' error also passes into the formation energies of charged states, and of those with a shallow or localised carrier."], "on_the_method": {"known_error": "Twenty donors' levels were 0.15 eV from measured ones on average, but the seven deeper than 0.1 eV were 0.4 off and the worst 1.4; formation energies were 0.5 eV off for Schottky and Frenkel pairs, nearly all in halides, and a like calculation of neutral oxygen vacancies was 0.8 eV off."}}, "run_times": {"this_property": ["Our DFT code, r²SCAN single point (18 atoms, 4×4×4 k-mesh): 7 s on 4 vCPUs (AMD EPYC).", "Our DFT code, HSE06 single point (18 atoms, 4×4×4 k-mesh): 22 s on 16 vCPUs (AMD EPYC).", "Our DFT code, r²SCAN single point with band energies (18 atoms, 5×5×5 k-mesh, bands at 4 k-points): 12 s on 4 vCPUs (AMD EPYC).", "Our DFT code, r²SCAN DFPT Γ-point phonons, permittivity and Born charges with their ground state (18 atoms, 4×4×4 k-mesh, further k-points of its own for the field's response): 21 s on 16 vCPUs (AMD EPYC).", "pydefect, finite-size charge corrections, 11 runs: 2 to 4 s each on 4 vCPUs, summing to 29 s.", "Its runs, timed or not, include those on the perfect crystal, and any on an element, but not those behind its hull of competing phases."]}}